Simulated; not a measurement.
{"formula": "Zr5Ti5Sn6", "space_group": "Amm2", "property": "electric field gradients and quadrupole couplings", "method": {"name": "r²SCAN", "program": "dft", "known_error": "In our tests on 74 crystals, 83 quadrupole couplings of various elements lay typically 10% from the measured ones, and within 25% four times in five, though small ones can be far off."}, "notes": ["The gradients are for atoms at rest. Vzz is the tensor's principal value of largest size. A coupling is the size of eQVzz/h, for the isotope's tabulated quadrupole moment Q (Stone, IAEA, INDC(NDS)-0833, 2021). A site's number counts its element's sites in the structure's order.", "Spin–orbit coupling is left out, which can move the gradients at and beside Sn. In our tests it moved some heavy elements' by next to nothing, and Bi's in Bi₂Se₃ by over half."], "values": {"sites": {"Zr1": {"Vzz_1e21_V_per_m2": -3.19, "asymmetry": 0.55, "isotope": "91Zr", "quadrupole_coupling_size_MHz": 13.6, "highest_NQR_line_MHz": 3.87}, "Zr2": {"Vzz_1e21_V_per_m2": -3.75, "asymmetry": 0.61, "isotope": "91Zr", "quadrupole_coupling_size_MHz": 15.9, "highest_NQR_line_MHz": 4.5}, "Zr3": {"Vzz_1e21_V_per_m2": 4.41, "asymmetry": 0.7, "isotope": "91Zr", "quadrupole_coupling_size_MHz": 18.7, "highest_NQR_line_MHz": 5.21}, "Ti1": {"Vzz_1e21_V_per_m2": -2.57, "asymmetry": 0.19, "Vzz_axis": "along b (towards a neighbouring Sn)", "isotope": "49Ti", "quadrupole_coupling_size_MHz": 15.4, "highest_NQR_line_MHz": 3.28}, "Ti2": {"Vzz_1e21_V_per_m2": -2.66, "asymmetry": 0.38, "Vzz_axis": "along a (towards a neighbouring Ti)", "isotope": "49Ti", "quadrupole_coupling_size_MHz": 15.9, "highest_NQR_line_MHz": 3.35}, "Sn1": {"Vzz_1e21_V_per_m2": 14.1, "asymmetry": 0.16}, "Sn2": {"Vzz_1e21_V_per_m2": 10.3, "asymmetry": 0.43}, "Sn3": {"Vzz_1e21_V_per_m2": 12.0, "asymmetry": 0.41}, "Sn4": {"Vzz_1e21_V_per_m2": 10.6, "asymmetry": 0.42}}}, "structure": {"cell": {"a": 5.566, "b": 14.182, "c": 8.366}, "sites": [["Zr", "2a", 0, 0, 0], ["Zr", "4d", 0, 0.1183, 0.3661], ["Zr", "4e", 0.5, 0.1198, 0.1298], ["Ti", "2b", 0.5, 0, 0.5048], ["Ti", "8f", 0.2503, 0.168, 0.7511], ["Sn", "2a", 0, 0, 0.6465], ["Sn", "2b", 0.5, 0, 0.8469], ["Sn", "4d", 0, 0.2013, 0.0485], ["Sn", "4e", 0.5, 0.1956, 0.4518]], "relaxed_in": "r²SCAN", "starting_structure": "a guess, made by putting other elements into another crystal's structure, and relaxing or resizing it with learned potentials"}, "ground_state": {"method": "r²SCAN", "program": "dft", "energy_above_hull_meV_per_atom": 4, "magnetic_order": "none"}, "notes_on_the_results": {"notes": ["At Zr1, Zr2, Zr3, Sn1, Sn2, Sn3 and Sn4, a coarser mesh of k-points may change the gradient by up to a quarter, or by 0.04 × 10²¹ V/m² where it is small."]}, "run_times": {"this_property": ["r²SCAN single point with electric field gradients, 2 runs (16 atoms): 27 s (288 k-points) and 44 s (576 k-points) on 16 vCPUs (AMD EPYC)."]}}